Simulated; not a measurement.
{"subject": "Diffusion of one W adatom at a B step (with a triangular microfacet) of Ag(111)", "series": ["Adatoms at a B step (with a triangular microfacet) of Ag(111), in which the adatom changes", "W adatoms at a B step (with a triangular microfacet) of metals' close-packed faces, in which the substrate's metal changes"], "substrate": "The cell has Ag₉₆ and one adatom, in 11.53 × 13.52 Å at 90°, and is 25.5 Å high. It was cut from the fcc crystal (a = 4.077 Å in r²SCAN+rVV10), with close-packed rows along x, and its lowest 48 atoms are held. The slab is the vicinal (3 3 2) face, whose straight steps have no kinks and lie only five or six rows apart. The clean slab was relaxed in each semilocal method, also from one random shake, which found nothing lower by over 0.02 eV. No other reconstruction was tried, whatever the real face does.", "method": {"r²SCAN+rVV10": "Plane-wave PAW in the DFT code, with a cutoff of 450 eV (the middle of a smooth one), 3 × 3 k-points centred on Γ, Gaussian smearing of 0.15 eV extrapolated to zero, and a dipole correction. Spin is collinear, with a free moment. Each site and saddle is converged to 0.03 eV/Å on DFT's own forces, and each saddle's DFT curvature along its path is negative or nearly zero, unless a doubt says otherwise. Forces had an SCF tolerance of 1e-6 eV an atom, which is looser than the default. Each energy had the default, and the program's search for lower electronic states.", "PBEsol": "Converged in the same way at its own lattice constant (-0.6%), with a cutoff of 420 eV. r²SCAN+rVV10's points didn't give its barriers, so it had a search of its own, from those paths.", "RPBE": "Converged in the same way at its own lattice constant (+3.3%), with a cutoff of 420 eV. r²SCAN+rVV10's points didn't give its barriers, so it had a search of its own, from those paths.", "search": "The learned potential PET-MAD-S v1.6.0 and then PET-OMat-S v1.0.0, corrected to this case's 73 r²SCAN+rVV10 points, proposed the structures. From 19 unlike places it found 8 sites and traced 7 paths between sites, and 3 exchanges with one surface atom, of which DFT followed the lowest if it came within about 0.6 eV of the hops. Every energy here is DFT's, but which sites a saddle joins, and the stability of each point in other directions, rest on that corrected potential.", "left_out": "The energies have no zero-point or thermal part, and no spin–orbit coupling. The cell is neutral, and the surface has no defects but those named."}, "known_errors": ["Against 5 measured barriers along steps, r²SCAN+rVV10's median error is 35% (0.27 eV), and against 10 measured Ehrlich–Schwoebel barriers it is 0.15 eV (120% of their mean size), with 0.68 eV the worst. PBEsol's are 39% and 136%, and RPBE's 30% and 98%. Always guessing the median measured value would err by 18% and 0.05 eV (44%), so both miss our marks. It was noticed afterwards that one measured descent probably counts from a trap at the step's brink. Counted so, r²SCAN+rVV10's median error falls to 0.10 eV (85%), which still misses. Real steps have kinks, at which descent can be easier. On flat faces, mostly of metals, r²SCAN+rVV10's barriers have a median error of 26% against 87 measurements, which misses our mark of 20%.", "Against 26 measured adsorption energies of metal atoms, nearly all on metals, r²SCAN+rVV10's median error is 26% (0.53 eV; always guessing the measured median gives 15%), and it binds too strongly in 21. That misses our mark of 10%.", "A harder search from other starts, begun on another potential, was made for 7 random cases of this sort (1 slower one had not ended, and may do worse). It changed none of 27 barriers by over 0.03 eV, and 1 more had a value in only one of the searches. Rearranged structures are only met by chance, and it met one over 0.1 eV below the usual search's lowest in none of those cases.", "In 4 random cases at steps, one more layer with a finer k-mesh and more vacuum changed barriers by a mean of 0.02 eV (4% of their mean size) and at most 0.05 eV, and adsorption energies by a mean of 0.01 eV (1% or less of their mean size) and at most 0.01 eV. It changed one case's Ehrlich–Schwoebel barriers by more, from +0.09 to -0.06 eV by a hop, and from -0.07 to -0.16 by exchange. Wider terraces weren't tried. "], "meanings": "An adsorption energy is from the clean slab and the free atom, and is negative where the atom binds. The terrace's hop runs along the step, between the first and second rows behind the edge's own. A barrier for descending counts from the lowest site at the brink, or from the terrace's if the brink has none. An Ehrlich–Schwoebel barrier is the descent's saddle less that of the terrace's hop. In an exchange the adatom takes the place of an atom of the edge, and pushes it out to the step's foot. Exchange on the terrace and along the foot isn't covered, though on some (100) faces it is the terrace's easier move.", "doubts": ["Some of these results are doubtful; see the notes after them."], "energies_eV": {"barrier for hopping on the terrace": {"r²SCAN+rVV10": 0.019, "PBEsol": 0.018, "RPBE": 0.017}, "barrier for hopping along the step's foot": {"r²SCAN+rVV10": 0.337, "PBEsol": 0.387}, "barrier for descending by a hop": {"r²SCAN+rVV10": 0.495, "PBEsol": 0.603, "RPBE": 0.441}, "Ehrlich–Schwoebel barrier, by a hop": {"r²SCAN+rVV10": 0.492, "PBEsol": 0.579, "RPBE": 0.382}, "barrier for descending by exchange": {"r²SCAN+rVV10": 0.011, "PBEsol": 0.0, "RPBE": 0.002}, "Ehrlich–Schwoebel barrier, by exchange": {"r²SCAN+rVV10": 0.008, "PBEsol": -0.024, "RPBE": -0.057}, "energy at the step's foot, from the terrace": {"r²SCAN+rVV10": -0.868, "PBEsol": -1.02, "RPBE": -0.7}, "adsorption energy at the step's foot": {"r²SCAN+rVV10": -3.277, "PBEsol": -3.822, "RPBE": -2.633}, "adsorption energy in the rearranged structure": {"r²SCAN+rVV10": -4.062}}, "not_found": ["The barrier for hopping along the step's foot isn't given in RPBE, as its search took another, lower route than the leading method's, which wasn't confirmed."], "agreement_between_methods": ["The barrier for hopping along the step's foot spans 0.050 eV among these 2 methods, or 14% of their mean size.", "The adsorption energy at the step's foot spans 1.189 eV among these 3 methods, or 37% of their mean size.", "Of descent by a hop and descent by exchange, descent by exchange is lower in r²SCAN+rVV10, PBEsol and RPBE."], "sites_and_saddles_in_r²SCAN+rVV10": {"terrace site": {"nearest_neighbours_A": "1 Ag at 2.74, 2 Ag at 2.75", "distance_beyond_the_edge's_row_A": -3.26, "height_over_the_edge's_row_A": 2.21, "most_displaced_atom_of_the_slab": "Ag, by 0.06 Å", "adatom's_Bader_charge_e": 0.25, "adatom's_Hirshfeld_moment_muB": 4.28, "cell's_moment_muB": 4.17, "change_in_the_work_function_eV": -0.2, "atoms_around_the_adatom_A": "W 0.00 0.00 0.00; Ag 0.00 -1.30 -2.41; Ag -1.50 1.20 -1.97; Ag 1.50 1.20 -1.97; Ag 0.00 3.56 -1.58; Ag 2.87 -1.26 -2.34; Ag -2.87 -1.26 -2.34"}, "saddle on the terrace": {"energy_over_the_terrace_site_eV": 0.019, "nearest_neighbours_A": "1 Ag at 2.68, 1 Ag at 2.69, 1 Ag at 2.97, 1 Ag at 3.21", "distance_beyond_the_edge's_row_A": -3.77, "height_over_the_edge's_row_A": 2.16, "most_displaced_atom_of_the_slab": "Ag, by 0.19 Å", "adatom's_Bader_charge_e": 0.25, "adatom's_Hirshfeld_moment_muB": 4.24, "cell's_moment_muB": 4.13, "change_in_the_work_function_eV": -0.19, "adatom's_rough_share_of_the_motion_along_the_path": 0.91, "atoms_around_the_adatom_A": "W 0.00 0.00 0.00; Ag 0.95 -0.85 -2.36; Ag -0.64 1.80 -1.90; Ag -1.94 -0.75 -2.12; Ag 2.22 1.59 -1.69; Ag -0.55 -3.22 -2.65; Ag -3.47 1.68 -1.80"}, "site at the brink": {"energy_over_the_terrace_site_eV": 0.016, "nearest_neighbours_A": "1 Ag at 2.74, 2 Ag at 2.75", "distance_beyond_the_edge's_row_A": -1.54, "height_over_the_edge's_row_A": 2.18, "most_displaced_atom_of_the_slab": "Ag, by 0.10 Å", "adatom's_Bader_charge_e": 0.24, "adatom's_Hirshfeld_moment_muB": 4.28, "cell's_moment_muB": 4.09, "change_in_the_work_function_eV": -0.19, "atoms_around_the_adatom_A": "W 0.00 0.00 0.00; Ag 0.00 1.99 -1.89; Ag 1.48 -0.56 -2.24; Ag -1.49 -0.56 -2.24; Ag 2.85 1.87 -1.84; Ag -2.86 1.87 -1.84; Ag 0.00 -2.96 -2.61"}, "saddle of the descent by a hop": {"energy_over_the_terrace_site_eV": 0.511, "nearest_neighbours_A": "2 Ag at 2.70", "distance_beyond_the_edge's_row_A": 1.11, "height_over_the_edge's_row_A": 1.93, "most_displaced_atom_of_the_slab": "Ag, by 0.07 Å", "adatom's_Bader_charge_e": 0.22, "adatom's_Hirshfeld_moment_muB": 4.59, "cell's_moment_muB": 4.52, "change_in_the_work_function_eV": -0.19, "adatom's_rough_share_of_the_motion_along_the_path": 0.97, "atoms_around_the_adatom_A": "W 0.00 0.00 0.00; Ag 1.51 -0.75 -2.10; Ag -1.51 -0.75 -2.10; Ag 0.00 -3.16 -2.42; Ag 0.00 0.61 -4.10; Ag 4.34 -0.75 -2.09; Ag -4.34 -0.75 -2.09"}, "saddle of the descent by exchange": {"energy_over_the_terrace_site_eV": 0.028, "nearest_neighbours_A": "1 Ag at 2.67, 1 Ag at 2.69, 1 Ag at 2.88, 1 Ag at 3.06", "distance_beyond_the_edge's_row_A": -1.05, "height_over_the_edge's_row_A": 1.95, "most_displaced_atom_of_the_slab": "Ag, by 0.59 Å", "adatom's_Bader_charge_e": 0.27, "adatom's_Hirshfeld_moment_muB": 4.06, "cell's_moment_muB": 3.89, "change_in_the_work_function_eV": -0.14, "adatom's_rough_share_of_the_motion_along_the_path": 0.26, "atoms_around_the_adatom_A": "W 0.00 0.00 0.00; Ag -0.58 1.95 -1.73; Ag 1.04 -1.19 -2.17; Ag -1.83 -1.00 -1.98; Ag 2.22 1.30 -1.65; Ag -3.34 1.40 -1.72"}, "site at the step's foot": {"energy_over_the_terrace_site_eV": -0.868, "nearest_neighbours_A": "1 Ag at 2.76, 2 Ag at 2.81, 2 Ag at 2.83", "distance_beyond_the_edge's_row_A": 2.46, "height_over_the_edge's_row_A": -0.07, "most_displaced_atom_of_the_slab": "Ag, by 0.17 Å", "adatom's_Bader_charge_e": 0.33, "adatom's_Hirshfeld_moment_muB": 3.85, "cell's_moment_muB": 4.14, "change_in_the_work_function_eV": 0.01, "atoms_around_the_adatom_A": "W 0.00 0.00 0.00; Ag 0.00 -1.13 -2.51; Ag 1.45 1.39 -1.96; Ag -1.46 1.39 -1.96; Ag 1.43 -2.42 -0.31; Ag -1.43 -2.42 -0.31; Ag 2.88 -1.06 -2.35; Ag -2.88 -1.06 -2.35; Ag 0.00 3.79 -1.52"}, "saddle along the step's foot": {"energy_over_the_terrace_site_eV": -0.531, "nearest_neighbours_A": "2 Ag at 2.65, 2 Ag at 2.93", "distance_beyond_the_edge's_row_A": 2.4, "height_over_the_edge's_row_A": -0.06, "most_displaced_atom_of_the_slab": "Ag, by 0.28 Å", "adatom's_Bader_charge_e": 0.31, "adatom's_Hirshfeld_moment_muB": 3.91, "cell's_moment_muB": 4.03, "change_in_the_work_function_eV": 0.0, "adatom's_rough_share_of_the_motion_along_the_path": 0.88, "atoms_around_the_adatom_A": "W 0.00 0.00 0.00; Ag 0.00 1.56 -2.13; Ag 0.00 -2.64 -0.26; Ag 1.42 -1.01 -2.35; Ag -1.42 -1.01 -2.35; Ag -2.83 -2.35 -0.31; Ag 2.83 -2.35 -0.31; Ag -2.85 1.40 -1.91; Ag 2.85 1.40 -1.91"}, "rearranged structure": {"energy_over_the_terrace_site_eV": -1.654, "nearest_neighbours_A": "1 Ag at 2.82, 1 Ag at 2.83, 3 Ag at 2.85, 2 Ag at 2.86, 1 Ag at 2.87, 1 Ag at 2.88", "distance_beyond_the_edge's_row_A": -2.44, "height_over_the_edge's_row_A": 0.02, "most_displaced_atom_of_the_slab": "Ag, by 2.85 Å, with its neighbours 3 Ag at 2.84, 1 W at 2.85, 2 Ag at 2.86, 1 Ag at 2.88, 1 Ag at 2.91 Å", "adatom's_Bader_charge_e": 0.52, "adatom's_Hirshfeld_moment_muB": 2.89, "cell's_moment_muB": 3.15, "change_in_the_work_function_eV": 0.05, "atoms_around_the_adatom_A": "W 0.00 0.00 0.00; Ag 1.43 2.40 0.43; Ag 0.00 -1.22 -2.55; Ag -1.44 2.42 0.45; Ag -1.43 -2.44 -0.35; Ag 1.44 -2.44 -0.35; Ag -2.86 -0.02 0.08; Ag -1.43 1.26 -2.14; Ag 2.87 -0.02 0.09; Ag 1.45 1.27 -2.14; Ag 2.89 -1.21 -2.52; Ag -2.88 -1.22 -2.53; Ag 0.01 3.78 -1.61"}}, "clean_surface": {"work_function_eV": {"r²SCAN+rVV10": 4.37, "PBEsol": 4.46, "RPBE": 4.12}}, "free_atom": {"moment_muB": {"r²SCAN+rVV10": 6.0, "PBEsol": 6.0, "RPBE": 6.0}, "note": "Each is that method's lowest state, while the real atom has 4 unpaired electrons (by ASE's table)."}, "notes_on_the_results": {"doubts": ["The search met a structure in which the atom has gone beneath the surface, or displaced or reacted with its atoms, and which is 0.79 eV lower in r²SCAN+rVV10, 1.10 eV lower in PBEsol and 0.93 eV lower in RPBE. So any barriers are those of a metastable adatom, and the barrier to that structure, which wasn't calculated, may be lower.", "In PBEsol a path between sites leads down into a rearranged structure, on the corrected potential. It wasn't counted as a hop, so the atom may well sink or react before it hops, and no rates are given."]}, "run_times": ["r²SCAN+rVV10 relaxation of a bulk metal in the DFT code (1 atoms): 8 s on 8 vCPUs (AMD EPYC).", "r²SCAN+rVV10 relaxation of a clean slab (96 atoms): 615 s on 16 vCPUs (AMD EPYC).", "search for sites and paths on the learned potential PET-MAD-S v1.6.0 (97 atoms): 1,011 s on 8 vCPUs (AMD EPYC).", "r²SCAN+rVV10 single points that steer the search in the DFT code, 12 runs (97 atoms): 297 to 1,334 s each on 16 vCPUs (AMD EPYC, AMD EPYC 9755, Intel Xeon).", "search for sites and paths on the learned potential PET-OMat-S v1.0.0, corrected to the DFT points so far, 16 runs (97 atoms): 181 to 565 s each on 8 vCPUs (AMD EPYC, Intel Xeon).", "r²SCAN+rVV10 points that settle a minimum, and its search for lower states, in the DFT code, 6 runs (97 atoms): 549 to 1,301 s each on 16 vCPUs (AMD EPYC, Intel Xeon).", "r²SCAN+rVV10 points that settle a saddle, and its search for lower states, in the DFT code, 5 runs (97 atoms): 1,214 to 3,077 s each on 16 vCPUs (AMD EPYC, Intel Xeon).", "convergence of a site or saddle in the DFT code, with no result as it ran out of memory, 4 runs: 2,167 to 4,517 s each on 16 vCPUs (AMD EPYC, Intel Xeon).", "r²SCAN+rVV10 points that settle a saddle, and its search for lower states, in the DFT code, 4 runs (97 atoms): 3,171 to 4,672 s each on 32 vCPUs (AMD EPYC, Intel Xeon).", "r²SCAN+rVV10 single point of a clean slab, with the search for lower states, in the DFT code (96 atoms): 610 s on 16 vCPUs (AMD EPYC).", "r²SCAN+rVV10 states of a free atom in the DFT code (1 atoms): 31 s on 8 vCPUs (AMD EPYC).", "r²SCAN+rVV10 single points for the adatom's vibrations in the DFT code, 6 runs (97 atoms): 1,723 to 1,888 s each on 16 vCPUs (AMD EPYC 9755, Intel Xeon 6975P-C).", "PBEsol relaxation of a bulk metal in the DFT code (1 atoms): 8 s on 8 vCPUs (AMD EPYC).", "PBEsol relaxation of a clean slab, 2 runs (96 atoms): 49 to 337 s each on 16 vCPUs (AMD EPYC).", "PBEsol single point of a clean slab, with the search for lower states, in the DFT code (96 atoms): 371 s on 16 vCPUs (AMD EPYC).", "PBEsol states of a free atom in the DFT code (1 atoms): 13 s on 8 vCPUs (AMD EPYC).", "PBEsol points that settle a minimum, and its search for lower states, in the DFT code, 6 runs (97 atoms): 594 to 937 s each on 16 vCPUs (AMD EPYC 9755, Intel Xeon 6975P-C).", "PBEsol points that settle a saddle, and its search for lower states, in the DFT code, 6 runs (97 atoms): 716 to 5,716 s each on 16 vCPUs (AMD EPYC 9755, Intel Xeon 6975P-C, Intel Xeon Platinum 8259CL).", "PBEsol single points that steer the search in the DFT code, 3 runs (97 atoms): 158 to 415 s each on 16 vCPUs (AMD EPYC 9755, Intel Xeon 6975P-C).", "RPBE relaxation of a bulk metal in the DFT code (1 atoms): 8 s on 8 vCPUs (AMD EPYC).", "RPBE relaxation of a clean slab, 2 runs (96 atoms): 40 to 499 s each on 16 vCPUs (AMD EPYC).", "RPBE single point of a clean slab, with the search for lower states, in the DFT code (96 atoms): 484 s on 16 vCPUs (AMD EPYC).", "RPBE states of a free atom in the DFT code (1 atoms): 13 s on 8 vCPUs (AMD EPYC).", "RPBE points that settle a minimum, and its search for lower states, in the DFT code, 8 runs (97 atoms): 526 to 932 s each on 16 vCPUs (AMD EPYC 9755, Intel Xeon 6975P-C).", "RPBE points that settle a saddle, and its search for lower states, in the DFT code, 8 runs (97 atoms): 984 to 4,829 s each on 16 vCPUs (AMD EPYC 9755, Intel Xeon 6975P-C).", "RPBE single points that steer the search in the DFT code, 7 runs (97 atoms): 217 to 580 s each on 16 vCPUs (AMD EPYC 9755, Intel Xeon 6975P-C, Intel Xeon Platinum 8488C)."]}